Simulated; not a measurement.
{"material": "amorphous SiO₂/largely crystalline HfO₂ with an oxide layer of 75% Mg and 25% Ge", "family": "dipole layers between amorphous silica and largely crystalline hafnia", "design": {"dopant": "Ge", "codopant": "Mg", "share": 75}, "added_cations_1e14_per_cm2": {"Ge": 1.81, "Mg": 5.44}, "method": "Learned potentials made this structure. NEP89 quenched the two films, and PET-MAD relaxed them, and then, with every mass set to 25 u, melted the middle of the stack at 5000 K, held it at 3200 K for 4.5 ps, cooled it to 1400 K in 9 ps and then to 100 K, and relaxed it. r²SCAN at 500 eV (PAW, Γ point, dipole correction) then relaxed it for up to 12 steps, towards 0.12 eV/Å. Atoms tagged 0 stayed where the potentials put them, and those tagged 2 moved as one body. The undoped stacks' and crystalline oxides' values were calculated beforehand in the DFT code, with the same PAW files. A threshold shift is the vacuum step of a blank, which is the same stack with a layer of HfO₂, less this stack's.", "check_against_measurements": "This method missed its check: for six elements, differences between mean shifts were 0.32 V off, where 0.25 was allowed and predicting no change gives 0.44. That supports a large change's direction, and not its size. The other quantities are unchecked. No measured shift was compared for Ge.", "limits": "There is no silicon channel, gate metal or fixed charge, and the layer was put at the interface by hand. The potentials have no explicit long-range electrostatics. PET-MAD's energies favour large dipoles more than r²SCAN's do, so it probably exaggerates differences between layers. The slab's free faces can set its gap. The melt's height is fixed by an assumed volume for each oxide, which the added thickness mostly repeats.", "note": "This is one small glass. Its step scatters from glass to glass by 0.6 to 1.2 V, depending on the layer, so only the mean of many is a prediction. A state's shares are as the DFT code divides it among the atoms, and another division would give other shares.", "zero_of_the_shifts": "The blank only adds HfO₂ to HfO₂, which should shift nothing, yet its vacuum step lies 0.26 ± 0.05 V from that of the stack with no layer, for an unknown cause. So the zero of these shifts is unsure by about that much, and those from the blank were mostly more negative than the measured ones.", "threshold_shift_of_all_cells_V": {"mean": -0.305, "standard_error": 0.086, "cells": 127, "mean_from_the_stack_with_no_layer": -0.042}, "r2SCAN": {"vacuum_step_hafnia_less_silica_eV": -2.574, "slab_gap_eV": 3.36, "highest_filled_state_shares": {"Si": 0.04, "O": 0.95, "Hf": 0.0, "Ge": 0.0, "Mg": 0.01}, "lowest_empty_state_shares": {"Si": 0.0, "O": 0.4, "Hf": 0.59, "Ge": 0.01, "Mg": 0.0}, "threshold_shift_V": 1.953, "largest_force_left_eV_per_angstrom": 0.103, "dopants": {"Ge": {"effective_coordination_number": 5.11, "oxygen_bond_angstrom": 1.865, "share_of_its_oxygens_on_Si": 0.0, "share_of_its_oxygens_on_Hf": 1.0}, "Mg": {"effective_coordination_number": 3.68, "oxygen_bond_angstrom": 1.976, "share_of_its_oxygens_on_Si": 0.76, "share_of_its_oxygens_on_Hf": 0.43}}, "Si_O_Si_bridges": 37, "oxygens_on_one_Si": 21, "O_O_bonds": 0}, "structure_from_the_learned_potentials": {"cell_angstrom": [10.5, 10.5, 29.0], "elements": "Si O O Si Si O O O O Si O O O Si O Si O Si O O O O Si O Si Si Si Si O O Si O O O Si Si Si Si O O O O Si O O O Si O O O O O O O O Si O O O O O O O O O Si O Si O Si O Si O O O Hf O O Hf O Hf Hf Hf O O Hf Hf O Hf O O O Hf O Hf O O O O O Hf Hf O O Hf O Hf O O O O O O Hf Hf O O Hf O O O O O Hf O Hf O O O Hf O Hf O O O Hf Hf O O Hf O O O O O Ge Ge O Mg Mg Mg O O O Mg O O Mg O O Mg O", "tags": "011110101110101011011100011100110011010010000101001111111101111000100001212211212121211222211211112122212211112111122122121122222212211212112121111111111111111111", "positions_angstrom": [[6.169, 8.598, 8.838], [9.614, 10.198, 12.913], [9.756, 3.152, 10.106], [8.674, 0.565, 11.856], [8.306, 6.228, 12.388], [3.147, 6.063, 7.079], [4.379, 8.161, 9.77], [7.966, 6.501, 6.336], [3.378, 7.801, 15.768], [5.349, 1.681, 14.877], [8.939, 6.539, 13.902], [3.481, 0.656, 8.499], [9.484, 0.897, 15.23], [1.668, 5.991, 7.769], [1.076, 8.179, 17.645], [1.436, 3.488, 6.47], [3.066, 10.41, 11.863], [9.182, 9.984, 14.46], [7.749, 8.847, 9.03], [3.824, 5.882, 10.885], [5.005, 1.213, 10.588], [2.363, 7.936, 11.482], [9.06, 3.06, 6.816], [9.16, 4.525, 7.46], [2.323, 1.757, 8.686], [9.758, 3.428, 11.69], [3.61, 4.364, 15.022], [3.131, 7.208, 10.199], [2.502, 4.258, 5.457], [5.231, 5.897, 5.679], [8.221, 7.458, 9.764], [8.981, 4.779, 12.01], [0.892, 1.212, 9.208], [1.892, 6.64, 9.249], [1.977, 3.002, 13.241], [9.91, 5.566, 14.851], [6.396, 6.218, 6.823], [3.086, 8.926, 12.534], [6.425, 4.864, 7.76], [9.197, 1.808, 7.849], [9.17, 5.976, 16.269], [5.918, 7.503, 7.679], [6.14, 3.351, 7.183], [2.119, 2.193, 7.134], [5.834, 2.175, 8.253], [2.878, 2.939, 9.572], [3.899, 4.96, 6.106], [4.648, 8.499, 12.821], [10.445, 3.09, 5.875], [4.702, 3.563, 6.434], [4.427, 6.341, 17.623], [2.744, 4.392, 13.636], [0.833, 3.449, 12.169], [8.965, 2.169, 12.436], [4.755, 5.523, 15.114], [4.11, 1.12, 11.931], [4.277, 2.89, 15.127], [9.167, 0.635, 10.325], [7.493, 2.953, 6.301], [7.285, 3.547, 17.988], [6.634, 7.129, 10.01], [8.892, 7.271, 11.251], [9.939, 8.792, 15.298], [9.209, 6.753, 8.667], [0.376, 6.528, 6.849], [5.028, 0.92, 8.917], [7.21, 0.057, 12.009], [9.854, 1.72, 9.331], [5.696, 10.062, 8.417], [9.309, 6.097, 7.219], [1.32, 4.409, 7.83], [4.629, 6.841, 16.06], [7.43, 10.174, 21.725], [7.286, 6.105, 17.822], [2.177, 2.438, 23.491], [5.681, 3.81, 22.016], [5.08, 0.443, 15.928], [2.262, 9.096, 13.964], [3.932, 6.393, 23.118], [2.083, 8.714, 19.857], [2.18, 3.808, 22.018], [0.687, 1.607, 16.259], [9.18, 9.06, 22.018], [0.492, 5.389, 18.143], [5.683, 5.248, 23.542], [7.313, 2.09, 19.408], [0.627, 7.093, 19.397], [7.429, 7.648, 21.534], [0.432, 6.395, 23.118], [0.427, 7.647, 21.534], [9.18, 7.69, 23.491], [5.743, 3.53, 20.009], [1.338, 8.068, 15.524], [5.682, 10.498, 23.541], [2.326, 4.583, 18.075], [3.198, 2.462, 12.229], [5.989, 7.689, 15.903], [9.257, 3.592, 19.85], [2.177, 7.688, 23.494], [3.782, 9.234, 18.04], [2.179, 9.059, 22.02], [7.432, 6.395, 23.118], [3.925, 7.647, 21.535], [6.812, 2.208, 14.789], [0.43, 1.146, 23.116], [0.43, 10.173, 21.728], [0.32, 2.166, 19.318], [9.122, 1.056, 19.846], [4.933, 0.909, 13.387], [1.785, 2.563, 17.642], [0.426, 2.396, 21.532], [7.523, 0.486, 18.053], [9.183, 8.866, 19.857], [9.036, 4.743, 18.094], [7.473, 7.458, 19.406], [9.18, 10.498, 23.542], [3.924, 2.396, 21.532], [5.754, 4.838, 18.471], [0.432, 4.924, 21.729], [2.181, 10.497, 23.542], [0.109, 0.227, 18.043], [5.678, 2.44, 23.487], [2.264, 0.77, 19.34], [3.769, 2.156, 19.469], [2.183, 5.247, 23.543], [3.931, 1.146, 23.116], [9.178, 2.44, 23.488], [3.931, 4.923, 21.728], [5.678, 7.689, 23.49], [9.181, 3.81, 22.016], [9.88, 2.808, 17.492], [7.431, 1.146, 23.115], [3.93, 10.172, 21.728], [9.186, 6.307, 19.532], [2.496, 6.213, 19.429], [5.68, 9.06, 22.017], [4.064, 7.632, 19.393], [7.426, 2.399, 21.531], [5.835, 8.813, 19.67], [7.972, 7.669, 15.929], [9.182, 5.248, 23.542], [5.431, 1.152, 19.224], [7.431, 4.925, 21.726], [2.059, 3.467, 19.913], [6.757, 6.251, 12.628], [2.015, 9.784, 18.269], [8.976, 10.164, 18.629], [2.549, 4.739, 16.15], [8.591, 2.544, 14.434], [3.093, 4.136, 10.918], [3.595, 9.799, 15.505], [5.691, 6.302, 19.837], [0.836, 6.339, 14.836], [1.533, 2.092, 14.475], [5.402, 6.948, 11.502], [7.673, 9.333, 14.623], [9.828, 4.003, 14.647], [6.18, 9.661, 13.294], [1.94, 10.371, 16.454], [8.205, 8.589, 17.654], [5.635, 10.223, 17.915], [4.156, 3.628, 18.101]]}, "structure_after_r2SCAN": {"cell_angstrom": [10.5, 10.5, 29.0], "elements": "Si O O Si Si O O O O Si O O O Si O Si O Si O O O O Si O Si Si Si Si O O Si O O O Si Si Si Si O O O O Si O O O Si O O O O O O O O Si O O O O O O O O O Si O Si O Si O Si O O O Hf O O Hf O Hf Hf Hf O O Hf Hf O Hf O O O Hf O Hf O O O O O Hf Hf O O Hf O Hf O O O O O O Hf Hf O O Hf O O O O O Hf O Hf O O O Hf O Hf O O O Hf Hf O O Hf O O O O O Ge Ge O Mg Mg Mg O O O Mg O O Mg O O Mg O", "tags": "011110101110101011011100011100110011010010000101001111111101111000100001212211212121211222211211112122212211112111122122121122222212211212112121111111111111111111", "positions_angstrom": [[6.169, 8.598, 8.838], [9.76, 10.245, 12.83], [9.75, 3.17, 10.071], [8.744, 0.616, 11.853], [8.404, 6.296, 12.363], [3.147, 6.063, 7.079], [4.451, 8.178, 9.739], [7.966, 6.501, 6.336], [3.624, 7.851, 15.567], [5.508, 1.72, 14.755], [9.092, 6.574, 13.871], [3.481, 0.656, 8.499], [9.691, 0.925, 15.163], [1.668, 5.991, 7.769], [1.389, 8.19, 17.474], [1.436, 3.488, 6.47], [3.159, 10.412, 11.735], [9.389, 10.016, 14.388], [7.749, 8.847, 9.03], [3.923, 5.895, 10.814], [5.117, 1.217, 10.566], [2.442, 7.928, 11.421], [9.06, 3.06, 6.816], [9.16, 4.525, 7.46], [2.323, 1.757, 8.686], [9.814, 3.471, 11.642], [3.777, 4.406, 14.811], [3.194, 7.202, 10.136], [2.502, 4.258, 5.457], [5.231, 5.897, 5.679], [8.242, 7.464, 9.752], [9.039, 4.83, 11.978], [0.892, 1.212, 9.208], [1.892, 6.64, 9.249], [2.084, 3.028, 13.098], [10.193, 5.618, 14.703], [6.396, 6.218, 6.823], [3.183, 8.944, 12.419], [6.425, 4.864, 7.76], [9.197, 1.808, 7.849], [9.644, 6.093, 16.185], [5.918, 7.503, 7.679], [6.14, 3.351, 7.183], [2.119, 2.193, 7.134], [5.834, 2.175, 8.253], [2.91, 2.938, 9.546], [3.899, 4.96, 6.106], [4.732, 8.514, 12.763], [10.445, 3.09, 5.875], [4.702, 3.563, 6.434], [4.704, 6.339, 17.387], [2.883, 4.419, 13.444], [0.9, 3.475, 12.083], [9.059, 2.212, 12.421], [4.926, 5.561, 14.856], [4.206, 1.105, 11.881], [4.426, 2.932, 14.961], [9.158, 0.643, 10.307], [7.493, 2.953, 6.301], [7.63, 3.604, 17.756], [6.696, 7.047, 10.012], [8.962, 7.345, 11.23], [10.198, 8.827, 15.17], [9.209, 6.753, 8.667], [0.376, 6.528, 6.849], [5.028, 0.92, 8.917], [7.293, 0.1, 12.078], [9.854, 1.72, 9.331], [5.696, 10.062, 8.417], [9.309, 6.097, 7.219], [1.32, 4.409, 7.83], [4.866, 6.871, 15.822], [7.79, 10.199, 21.509], [7.592, 6.183, 17.518], [2.536, 2.463, 23.274], [6.04, 3.835, 21.799], [5.292, 0.505, 15.841], [2.376, 9.164, 13.841], [4.292, 6.418, 22.902], [2.416, 8.741, 19.662], [2.54, 3.833, 21.801], [0.955, 1.593, 16.118], [9.539, 9.085, 21.802], [0.838, 5.363, 18.056], [6.043, 5.273, 23.325], [7.673, 2.141, 19.187], [0.955, 7.109, 19.213], [7.789, 7.673, 21.317], [0.792, 6.42, 22.902], [0.787, 7.672, 21.317], [9.54, 7.714, 23.275], [6.112, 3.586, 19.782], [1.572, 8.056, 15.348], [6.042, 10.523, 23.324], [2.678, 4.618, 17.893], [3.307, 2.455, 12.133], [6.234, 7.702, 15.667], [9.588, 3.617, 19.655], [2.537, 7.713, 23.277], [4.124, 9.232, 17.861], [2.539, 9.084, 21.803], [7.792, 6.42, 22.901], [4.285, 7.672, 21.318], [6.954, 2.285, 14.631], [0.79, 1.17, 22.899], [0.79, 10.197, 21.511], [0.652, 2.194, 19.129], [9.454, 1.077, 19.665], [4.983, 0.863, 13.356], [2.07, 2.616, 17.45], [0.786, 2.421, 21.315], [7.86, 0.543, 17.848], [9.535, 8.889, 19.655], [9.388, 4.772, 17.884], [7.801, 7.494, 19.185], [9.54, 10.523, 23.325], [4.284, 2.421, 21.316], [6.087, 4.865, 18.216], [0.792, 4.949, 21.512], [2.541, 10.522, 23.326], [0.435, 0.252, 17.876], [6.037, 2.464, 23.27], [2.625, 0.79, 19.122], [4.116, 2.171, 19.254], [2.543, 5.272, 23.326], [4.29, 1.17, 22.9], [9.537, 2.464, 23.271], [4.29, 4.948, 21.511], [6.038, 7.714, 23.273], [9.54, 3.835, 21.799], [10.168, 2.82, 17.332], [7.791, 1.171, 22.898], [4.289, 10.197, 21.512], [9.482, 6.331, 19.311], [2.844, 6.249, 19.249], [6.04, 9.085, 21.8], [4.399, 7.646, 19.178], [7.786, 2.424, 21.314], [6.179, 8.847, 19.482], [8.231, 7.634, 15.794], [9.541, 5.273, 23.325], [5.788, 1.193, 19.037], [7.791, 4.95, 21.509], [2.437, 3.484, 19.716], [6.873, 6.409, 12.691], [2.366, 9.792, 18.072], [9.297, 10.194, 18.434], [2.747, 4.814, 15.959], [8.768, 2.578, 14.424], [3.262, 4.14, 10.843], [3.833, 9.86, 15.246], [6.039, 6.326, 19.582], [1.104, 6.379, 14.5], [1.704, 2.099, 14.33], [5.48, 6.933, 11.497], [7.898, 9.355, 14.585], [10.017, 4.056, 14.569], [6.357, 9.532, 13.279], [2.251, 10.4, 16.294], [8.494, 8.642, 17.485], [5.961, 10.262, 17.71], [4.5, 3.642, 17.875]]}, "run_times": ["melt and quench of 2 cells with the learned potential PET-MAD, 64 runs (162 atoms): 1,965 to 5,062 s each on 4 vCPUs (AMD EPYC, Intel Xeon).", "r²SCAN relaxation, 128 runs (162 atoms): 95 to 1,274 s each on 16 vCPUs (AMD EPYC, Intel Xeon).", "HSE06 single point, 3 runs (162 atoms): 422 to 584 s each on 16 vCPUs (AMD EPYC)."]}